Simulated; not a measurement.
{"formula": "V2Zn2Ga", "space_group": "Cmcm", "property": "altermagnetism and spin splitting", "method": {"name": "r²SCAN", "program": "dft", "known_error": "Its classing of a given order agreed with a second analysis for all 137 antiferromagnets in our tests, so it is as sure as the calculated order and structure."}, "notes": ["In the calculated order, spins are opposed in all of the V1–V2 pairs at 2.53 Å and in all of the V2–V2 pairs at 2.69 Å. An element's sites are numbered as they come in the structure. The real crystal's pattern can be another."], "caution": "The crystal's structure or ground state is in some doubt; see the notes after the results.", "values": {"is_altermagnet": false, "largest_spin_moment_within_a_sphere_μB": 1.24}, "structure": {"cell": {"a": 4.196, "b": 20.728, "c": 3.254}, "sites": [["V", "4c", 0, 0.1466, 0.25], ["V", "4c", 0, 0.7597, 0.25], ["Zn", "4c", 0, 0.5548, 0.25], ["Zn", "4c", 0, 0.9533, 0.25], ["Ga", "4c", 0, 0.3399, 0.25]], "relaxed_in": "r²SCAN", "starting_structure": "a calculated one from the Alexandria database"}, "ground_state": {"method": "r²SCAN", "program": "dft", "energy_above_hull_meV_per_atom": 53, "magnetic_order": "antiferromagnetic"}, "notes_on_the_results": {"notes": ["It isn't an altermagnet, since an inversion takes one spin's atoms to the other's, which makes the two spins' bands the same at every k-point. None of the orders that were searched is one.", "The remaining notes are on the crystal's structure and ground state.", "Only some starts reach its moments, and DFT often gives such a metal moments that the real one lacks, so this one's may not be real."]}}